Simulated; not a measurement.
{"formula": "ThP", "space_group": "Fm-3m", "property": "electron–phonon coupling and superconductivity", "method": {"name": "Harmonic phonons and their coupling to the electrons by linear response in PBEsol, with spin–orbit coupling, and then the isotropic Eliashberg equations, with an assumed μ* of 0.13, the conventional value (arXiv:cond-mat/9604124), which we take at the phonons' root mean square energy", "program": "dft", "known_error": "In our tests on 11 heavy superconductors it gave 0.4 to 3.4 times the measured transition temperatures, and typically 0.8 times."}, "notes": ["The mesh of phonons stands for a supercell 16 Å wide. The electrons' smearing of 0.4 eV, with which the phonons were calculated, can hide a weak charge-density wave. For the sums over the Fermi surface, the phonons and their coupling were interpolated onto a much denser mesh.", "A transition temperature of zero means that none was found down to 0.1 K.", "It's in PBEsol since we don't run r²SCAN's linear response with spin–orbit coupling."], "caution": "Some of these results are doubtful; see the notes after them.", "structure": {"cell": {"a": 5.869}, "sites": [["Th", "4a", 0, 0, 0], ["P", "4b", 0.5, 0.5, 0.5]], "relaxed_in": "r²SCAN", "starting_structure": "a measured one from the Crystallography Open Database"}, "values": {"electron_phonon_coupling_lambda": 0.32, "lambda_by_the_element_that_moves": {"Th": 0.21, "P": 0.11}, "three_lowest_branches_share_of_lambda_percent": 68, "most_strongly_coupled_share_of_the_zone_that_gives_half_of_lambda_percent": 43, "superconducting_temperature_K": 0.0, "superconducting_temperature_at_other_mu_star_K": {"0.10": 0.13, "0.16": 0}, "superconducting_temperature_anisotropic_K": 0.0, "sommerfeld_coefficient_with_phonon_enhancement_mJ_per_K2_per_mol_of_formula_units": 4.3, "states_of_both_spins_at_fermi_level_per_eV_per_atom": 0.69, "plasma_energy_eV": 5.6, "root_mean_square_fermi_speed_1e6_m_per_s": 0.65, "coupling_weighted_logarithmic_mean_phonon_energy_meV": 16, "coupling_weighted_root_mean_square_phonon_energy_meV": 22, "lambda_times_mean_square_phonon_energy_meV2": 150, "phonon_energy_below_which_half_of_lambda_lies_meV": 13, "highest_phonon_energy_meV": 37}, "ground_state": {"method": "r²SCAN", "program": "dft", "energy_above_hull_meV_per_atom": 0, "magnetic_order": "none"}, "notes_on_the_results": {"notes": ["The values aren't for the structure given, but for the one to which it relaxes again in PBEsol without spin–orbit coupling, where its volume is 3.4% smaller.", "The density of states is averaged over much less than 0.1 eV, and a mean over that range differs from it.", "With an eighth of the points on the mesh for the Fermi surface, λ comes out within 1%. The full mesh's density of states is within 3% of the converged one. The phonons' own mesh wasn't refined."]}, "run_times": {"this_property": ["PBEsol single point (2 atoms, 6×6×6 k-mesh): 3 s on 4 vCPUs (Intel Xeon Platinum 8375C).", "PBEsol relaxation, 2 runs (2 atoms, 4 steps): 5 s (12×12×12 k-mesh) and 9 s (16×16×16 k-mesh) on 4 vCPUs (Intel Xeon).", "PBEsol+SOC DFPT electron–phonon coupling with its ground state, Boltzmann resistivity and Eliashberg equations (2 atoms, 12×12×12 k-mesh, 4×4×4 q-mesh, 28×28×28 fine k- and q-mesh): 2.3 min on 60 vCPUs (Intel Xeon).", "Together these used 2.3 vCPU-hours."]}}